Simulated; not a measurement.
{"formula": "Mg2SiO4", "space_group": "Pnma", "property": "the elastic constants, and the bulk, shear and Young's moduli", "method": {"name": "small strains, starting from the crystal as relaxed in vdW-DF3-opt2", "program": "VASP 6.6.1", "run_in": "vdW-DF3-opt2", "as_run": ["VASP strained the relaxed crystal, in vdW-DF3-opt2."], "in_general": "The cell is strained slightly along each independent direction, its atoms are relaxed, and the elastic constants are read from the stresses, in the ground state's own method and magnetic order. The moduli are Hill's means for a dense polycrystal at 0 K. They say how a perfect crystal gives at first, and nothing of when it yields or breaks. Our DFT code, VASP or ABINIT gives the forces and stresses, and our own scripts fit the constants to them. Outside our DFT code they also relax the atoms, and they correct VASP's stress for its cutoff."}, "notes": ["VASP strained the relaxed crystal, in vdW-DF3-opt2."], "values": {"bulk_modulus_in_GPa": 124, "shear_modulus_in_GPa": 79, "Young's_modulus_in_GPa": 195}, "structure": {"cell": {"a": 10.217, "b": 5.995, "c": 4.776}, "sites": [["Mg", "4a", 0, 0, 0], ["Mg", "4c", 0.2231, 0.25, 0.4912], ["Si", "4c", 0.4061, 0.25, 0.9267], ["O", "4c", 0.0539, 0.25, 0.7224], ["O", "4c", 0.4083, 0.25, 0.2675], ["O", "8d", 0.1633, 0.5319, 0.2758]], "relaxed_in": "vdW-DF3-opt2", "starting_structure": "a measured one from the Crystallography Open Database"}, "notes_on_the_results": {"notes": ["Elastic constants in GPa (atoms relaxed under strains of about 1%, x along a and y in the plane of a and b): C₁₁ = 193, C₁₂ = 68.6, C₁₃ = 64.3, C₂₂ = 226, C₂₃ = 66.4, C₃₃ = 314, C₄₄ = 78.3, C₅₅ = 79.5, C₆₆ = 66.0.", "A polycrystal, by Hill's mean: bulk modulus 124 GPa, shear modulus 79.0 GPa, Young's modulus 195 GPa, Poisson's ratio 0.24."]}, "run_times": {"this_calculation": ["The learned potential PET-OMat, finite-difference Hessian to precondition DFT's relaxation, 7 runs (28 atoms): 11 to 14 s each on 4 vCPUs (AMD EPYC), summing to 90 s.", "VASP, vdW-DF3-opt2 relaxation in a fixed cell for the elastic constants, 7 runs (28 atoms, 90 k-points): from 4.0 min (2 steps) to 12 min (3 steps) on 32 vCPUs, summing to 49 min.", "Together these used 26 vCPU-hours."]}}